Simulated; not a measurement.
{"formula": "La3Ni2Zn9", "space_group": "Immm", "property": "Bader charges", "method": {"name": "r²SCAN, with Bader's analysis of the density", "program": "our DFT code", "known_error": "In our tests on over 100 crystals, our DFT code's and VASP's mean charges of an element differed by 0.01 e in the median, and by about 0.3 e at most, in perchlorates, where our DFT code's match a calculation with all the electrons."}, "notes": ["Sites are numbered by element in the order of the structure's list, and are given only where an element's atoms differ by 0.05 e or more.", "A Bader charge is not an oxidation state: in a salt it's usually smaller, and in an alloy it also counts how the atoms share the space.", "Our own script averages the atoms' charges, and gives any maximum of the density on a bond between two like atoms of a non-metal or metalloid to those atoms.", "Electrons between the atoms, as in an electride, count as an atom's unless the density has a maximum there."], "values": {"mean_charges_e": {"La": 1.37, "Ni": -0.5, "Zn": -0.34}, "charges_of_unlike_sites_e": {"Zn1": -0.26, "Zn2": -0.33, "Zn3": -0.38}, "mean_basin_volumes_Å3": {"La": 22.3, "Ni": 16.4, "Zn": 17.6}}, "structure": {"cell": {"a": 4.34, "b": 9.231, "c": 12.886}, "sites": [["La", "2a", 0, 0, 0], ["La", "4i", 0, 0, 0.3078], ["Ni", "4h", 0, 0.2053, 0.5], ["Zn", "2d", 0.5, 0, 0.5], ["Zn", "8l", 0, 0.2848, 0.1181], ["Zn", "8l", 0, 0.3515, 0.338]], "relaxed_in": "r²SCAN", "starting_structure": "a calculated one from the Alexandria database"}, "ground_state": {"method": "r²SCAN", "program": "our DFT code", "energy_above_hull_meV_per_atom": 61, "magnetic_order": "none"}, "run_times": {"this_property": ["Our DFT code, r²SCAN single point with Bader charges (14 atoms, 400 k-points): 21 s on 16 vCPUs (Intel Xeon)."]}}